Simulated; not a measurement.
{"series": "Competing phases: rutile TiO₂ with 1 In for Ti and 1 M for Ti in 16 formula units, in the lowest arrangement found, stress-free", "what_changes": "M", "about": "These values are gathered from the members' own records, and the series may have further members that aren't given here. A pair of members is compared in the methods that have both. The methods disagree on it if two put it in opposite orders, each by more than any stated margin, and it's otherwise too close to tell if one is within that margin. Signs are counted likewise. A percentage is null where the mean size is within the margin. Agreement between methods doesn't show that they're right.", "quantities": [{"quantity": "the anatase phase's energy over the rutile one's, in meV per formula unit", "methods_and_checks": ["DFT in VASP at 0 K, in small ordered cells, from structures that the learned potential PET-MAD proposed. Each functional has its own relaxations, but for HSE06, which is on the r²SCAN+rVV10 structures. Of the checks against measurements that bear on such cells, r²SCAN+rVV10 passed none and missed 1, as the members' records say. A doped cell is one arrangement in one shape of cell, either of which can decide the sign of a change. Every method here puts undoped anatase, brookite and α-PbO₂-type TiO₂ below rutile, though all three are measured to lie above it."], "members": [{"member": "P", "r²SCAN+rVV10": -12.6, "PBEsol": -60.1, "LDA": -19.0, "HSE06": -106.5}, {"member": "Sb", "r²SCAN+rVV10": 36.2, "PBEsol": -26.3, "LDA": 4.4, "HSE06": -55.7}, {"member": "Ta", "r²SCAN+rVV10": 19.7, "PBEsol": -40.9, "LDA": -11.5, "HSE06": -73.1}, {"member": "V", "r²SCAN+rVV10": 19.3, "PBEsol": -39.3, "LDA": -9.7, "HSE06": -72.4}], "agreement": {"margin": 1.5, "all methods": {"on_each_member's_sign": {"agree": 1, "disagree": 3}, "on_each_pair's_order": {"agree": 5, "disagree": 0, "too_close_to_tell": 1}}, "PBEsol against r²SCAN+rVV10": {"on_each_member's_sign": {"agree": 1, "disagree": 3}, "on_each_pair's_order": {"agree": 5, "disagree": 0, "too_close_to_tell": 1}, "mean_difference": -57.3, "mean_absolute_difference_as_percent_of_the_mean_size": 261.0, "mean_absolute_difference_in_changes_between_members_as_percent_of_their_mean_size": 32.0}, "LDA against r²SCAN+rVV10": {"on_each_member's_sign": {"agree": 2, "disagree": 2}, "on_each_pair's_order": {"agree": 5, "disagree": 0, "too_close_to_tell": 1}, "mean_difference": -24.6, "mean_absolute_difference_as_percent_of_the_mean_size": 112.1, "mean_absolute_difference_in_changes_between_members_as_percent_of_their_mean_size": 53.4}, "HSE06 against r²SCAN+rVV10": {"on_each_member's_sign": {"agree": 1, "disagree": 3}, "on_each_pair's_order": {"agree": 5, "disagree": 0, "too_close_to_tell": 1}, "mean_difference": -92.6, "mean_absolute_difference_as_percent_of_the_mean_size": 421.8, "mean_absolute_difference_in_changes_between_members_as_percent_of_their_mean_size": 5.1}}}, {"quantity": "the α-PbO₂-type phase's energy over the rutile one's, in meV per formula unit", "methods_and_checks": ["DFT in VASP at 0 K, in small ordered cells, from structures that the learned potential PET-MAD proposed. Each functional has its own relaxations, but for HSE06, which is on the r²SCAN+rVV10 structures. Of the checks against measurements that bear on such cells, r²SCAN+rVV10 passed none and missed 1, as the members' records say. A doped cell is one arrangement in one shape of cell, either of which can decide the sign of a change. Every method here puts undoped anatase, brookite and α-PbO₂-type TiO₂ below rutile, though all three are measured to lie above it."], "members": [{"member": "P", "r²SCAN+rVV10": -38.9, "PBEsol": -21.1, "LDA": -18.0, "HSE06": -26.1}, {"member": "Sb", "r²SCAN+rVV10": -28.2, "PBEsol": -23.9, "LDA": -31.0, "HSE06": -10.0}, {"member": "Ta", "r²SCAN+rVV10": -35.5, "PBEsol": -29.9, "LDA": -37.1, "HSE06": -18.1}, {"member": "V", "r²SCAN+rVV10": -39.2, "PBEsol": -31.9, "LDA": -40.5, "HSE06": -19.8}], "agreement": {"margin": 1.5, "all methods": {"on_each_member's_sign": {"agree": 4, "disagree": 0}, "on_each_pair's_order": {"agree": 3, "disagree": 3}}, "PBEsol against r²SCAN+rVV10": {"on_each_member's_sign": {"agree": 4, "disagree": 0}, "on_each_pair's_order": {"agree": 3, "disagree": 2, "too_close_to_tell": 1}, "mean_difference": 8.75, "mean_absolute_difference_as_percent_of_the_mean_size": 24.7, "mean_absolute_difference_in_changes_between_members_as_percent_of_their_mean_size": 115.9}, "LDA against r²SCAN+rVV10": {"on_each_member's_sign": {"agree": 4, "disagree": 0}, "on_each_pair's_order": {"agree": 3, "disagree": 2, "too_close_to_tell": 1}, "mean_difference": 3.8, "mean_absolute_difference_as_percent_of_the_mean_size": 18.8, "mean_absolute_difference_in_changes_between_members_as_percent_of_their_mean_size": 196.2}, "HSE06 against r²SCAN+rVV10": {"on_each_member's_sign": {"agree": 4, "disagree": 0}, "on_each_pair's_order": {"agree": 5, "disagree": 0, "too_close_to_tell": 1}, "mean_difference": 16.9, "mean_absolute_difference_as_percent_of_the_mean_size": 47.8, "mean_absolute_difference_in_changes_between_members_as_percent_of_their_mean_size": 56.6}}}]}